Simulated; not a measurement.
{"formula": "SrSbS2I", "space_group": "P2_1/m", "property": "band gap", "method": {"name": "HSE06, without phonons or spin–orbit coupling, but for the values that name the coupling", "program": "dft", "known_error": "In our tests on 150 semiconductors to which it gave 1 to 4 eV, HSE06 missed the measured gap by 0.3 eV on average, and was up to about 1 eV too narrow in ionic ones."}, "notes": ["HSE06's band edges were sought on its k-mesh, at points where the ground state's bands lie at or near their edges, and where its own levels pointed to a narrower gap. So a place that symmetry doesn't fix is usually taken from those bands, and is only rough.", "The change that spin–orbit coupling makes to the gap is from HSE06 made self-consistent with it.", "In our tests on 16 gaps under 4 eV, HSE06 with the coupling was 0.2 eV narrower than measured on average, and it can be 1 eV narrower in an ionic crystal.", "Coordinates of k are in the reciprocal axes of the conventional cell."], "structure": {"cell": {"a": 7.368, "b": 5.273, "c": 8.906, "beta": 106.15}, "sites": [["Sr", "2e", 0.2009, 0.25, 0.4341], ["Sb", "2e", 0.1647, 0.25, 0.9224], ["S", "2e", 0.9313, 0.25, 0.0759], ["S", "2e", 0.9644, 0.25, 0.6566], ["I", "2e", 0.5723, 0.25, 0.3051]], "relaxed_in": "r²SCAN+rVV10", "starting_structure": "a calculated one from the Alexandria database"}, "values": {"band_gap_eV": 2.43, "gap_type": "indirect", "valence_top_at": "zone-boundary point k = (0.5, 0, 0)", "conduction_bottom_at": "near k = (0.49, 0.38, −0.47)", "least_direct_gap_eV": 2.8, "least_direct_gap_at": "near k = (0.03, 0.38, 0.47)", "band_gap_with_spin_orbit_eV": 2.37, "least_direct_gap_with_spin_orbit_eV": 2.73}, "ground_state": {"method": "r²SCAN+rVV10", "program": "dft", "energy_above_hull_meV_per_atom": 31, "band_gap_eV": 2.01, "band_gap_with_spin_orbit_eV": 1.96, "magnetic_order": "none"}, "run_times": {"this_property": ["HSE06 single point with band energies, 2 runs (10 atoms): 14 s (45 k-points, bands at 9 k-points) and 16 s (12 k-points, bands at 3 k-points) on 16 vCPUs.", "HSE06+SOC single point with band energies (10 atoms, 12 k-points, bands at 3 k-points): 1.9 min on 16 vCPUs (Intel Xeon).", "Together these used 39 vCPU-minutes."]}}